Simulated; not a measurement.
{"formula": "Ca9Sn3O2", "space_group": "P-3m1", "property": "relaxed structure and formation energy", "method": {"name": "r²SCAN", "program": "dft", "known_error": "On alloys and other crystals with few anions or none in our tests, it missed measured formation enthalpies by 0.05 eV per atom and volumes by 1.5% on average. Its competing phases and elements may have used one too. Put on one zero, their energies agreed within 0.13 meV per atom in nine of ten, but about one magnetic run in fifty ended in another state."}, "notes": ["A learned potential took the relaxation's first steps, and DFT finished it. No distortion of lower symmetry was looked for, except any that an order of spins or orbitals brings, so the crystal may be unstable against one.", "The values with spin–orbit coupling rest on a further run, with no atom moved. All the others leave it out.", "The hull is built from a list of measured and predicted phases of these elements, in the same method. Most of those were relaxed by a learned potential and then loosely by DFT, which in a few left the potential's cell as it was.", "A label such as Ca1 counts that element's sites, in the structure's order.", "The formation energy is relative to fcc Ca, grey Sn and O₂ molecules.", "Our list of phases has no other structure of this formula, so none was compared."], "caution": "Some of these results are doubtful; see the notes after them.", "values": {"formation_energy_eV_per_atom": -1.435, "energy_above_hull_meV_per_atom": 20, "cohesive_energy_eV_per_atom": 3.88, "band_gap_eV": 0.32, "gap_is_direct": false, "least_direct_gap_eV": 0.41, "density_g_per_cm3": 3.56, "volume_Å3_per_atom": 24.92, "magnetic_order": "none", "formation_energy_with_spin_orbit_eV_per_atom": -1.435, "band_gap_with_spin_orbit_eV": 0.31, "least_direct_gap_with_spin_orbit_eV": 0.31, "dimensions_of_bonding": 3, "is_polar": false, "nearest_neighbours_Å": {"Ca–O": 2.39, "Ca–Sn": 3.44}, "neighbours": {"Ca1": "2 O at 2.43 Å (180° apart), 8 Ca (4 at 3.40 and 4 at 3.45 Å) and 4 Sn at 3.45 Å", "Ca2": "1 O at 2.39 Å, 4 Ca (2 at 3.37 and 2 at 3.40 Å) and 4 Sn (1 at 3.44, 2 at 3.45 and 1 at 3.47 Å)", "Sn1": "12 Ca (6 at 3.44 and 6 at 3.45 Å) [cuboctahedron]", "Sn2": "12 Ca (9 at 3.45 and 3 at 3.47 Å) [cuboctahedron]", "O": "6 Ca (3 at 2.39 and 3 at 2.43 Å) [OCa₆ octahedron]"}, "lowest_mixture_of_other_formulas": [{"formula": "Ca3SnO", "space_group": "Pm-3m", "share_of_atoms": 0.714, "formation_energy_eV_per_atom": -1.807, "structure_is_from": "the Materials Project"}, {"formula": "Ca2Sn", "space_group": "Pnma", "share_of_atoms": 0.214, "formation_energy_eV_per_atom": -0.766, "structure_is_from": "the Materials Project"}, {"formula": "Ca", "share_of_atoms": 0.071}], "energy_above_that_mixture_meV_per_atom": 20}, "structure": {"cell": {"a": 6.902, "c": 8.457}, "sites": [["Ca", "3e", 0.5, 0, 0], ["Ca", "6i", 0.1707, 0.8293, 0.3274], ["Sn", "1a", 0, 0, 0], ["Sn", "2d", "1/3", "2/3", 0.667], ["O", "2d", "1/3", "2/3", 0.1637]], "relaxed_in": "r²SCAN", "before_relaxation": {"source": "a calculated one from the Alexandria database", "space_group": "P-3m1", "cell": {"a": 6.945, "c": 8.508}, "sites": [["Ca", "3e", 0.5, 0, 0], ["Ca", "6i", 0.1704, 0.8296, 0.3279], ["Sn", "1a", 0, 0, 0], ["Sn", "2d", "1/3", "2/3", 0.667], ["O", "2d", "1/3", "2/3", 0.164]]}}, "notes_on_the_results": {"notes": ["With a gap as narrow as this crystal's, r²SCAN can put the wrong valley lowest, as it does in Ge.", "The relaxed crystal is itself among the listed phases, one from Alexandria.", "No moments survive from a start with parallel spins.", "The band gap is indirect, from A to Γ. The least direct gap lies at Γ.", "In r²SCAN, a gap as narrow as this crystal's is often half the real one, or less."]}, "run_times": {"relaxation_and_ground_state": ["The learned potential PET-MAD, first guess at the structure, which DFT may not use (14 atoms): 10 s on 4 vCPUs (Intel Xeon).", "r²SCAN single point, 5 runs (14 atoms): from 5 s (36 k-points) to 17 s (36 k-points, spin-polarised) on 4 vCPUs, summing to 52 s.", "r²SCAN relaxation (14 atoms, 72 k-points, 5 steps): 21 s on 4 vCPUs (Intel Xeon 6975P-C).", "r²SCAN single point with band energies (14 atoms, 100 k-points, bands at 78 k-points): 3 s on one H100 GPU.", "r²SCAN single point with band energies, 2 runs (14 atoms, 100 k-points): 16 s (bands at 17 k-points) and 16 s (bands at 9 k-points) on 4 vCPUs (Intel Xeon 6975P-C).", "r²SCAN+SOC single point with band energies (14 atoms, 36 k-points, bands at 9 k-points): 49 s on 4 vCPUs (Intel Xeon Platinum 8259CL).", "Together these used 11 vCPU-minutes and 3 s of an H100."]}}